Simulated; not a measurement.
{"formula": "C15H12F2N4O", "space_group": "P-1", "property": "Bader charges", "method": {"name": "r²SCAN+rVV10, with Bader's analysis of the density", "program": "our DFT code", "known_error": "In our tests on over 100 crystals, our DFT code's and VASP's mean charges of an element differed by 0.01 e in the median, and by about 0.3 e at most, in perchlorates, where our DFT code's match a calculation with all the electrons."}, "notes": ["Sites are numbered by element in the order of the structure's list, and are given only where an element's atoms differ by 0.05 e or more.", "A Bader charge is not an oxidation state: in a salt it's usually smaller, and in an alloy it also counts how the atoms share the space.", "Our own script averages the atoms' charges, and gives any maximum of the density on a bond between two like atoms of a non-metal or metalloid to those atoms.", "The remaining notes are on the crystal's structure and ground state.", "In a crystal of molecules, the gap in r²SCAN+rVV10 was typically 35 to 45% narrower than by G₀W₀ in our tests."], "values": {"mean_charges_e": {"C": 0.28, "H": 0.15, "O": -1.26, "N": -0.82, "F": -0.7}, "charges_of_unlike_sites_e": {"C1": 0.03, "C2": -0.01, "C3": -0.03, "C4": 0.68, "C5": 2.0, "C6": 0.03, "C7": 0.02, "C8": 0.01, "C9": 0.63, "C10": 0.45, "C11": 0.43, "C12": -0.02, "C13": 0.0, "C14": -0.04, "C15": 0.0, "H1": 0.06, "H2": 0.47, "H3": 0.1, "H4": 0.06, "H5": 0.06, "H6": 0.1, "H7": 0.06, "H8": 0.1, "H9": 0.08, "H10": 0.52, "H11": 0.11, "H12": 0.07, "N1": -0.86, "N2": -0.76, "N3": -0.8, "N4": -0.89}, "mean_basin_volumes_Å3": {"C": 10.0, "H": 6.0, "O": 17.2, "N": 13.1, "F": 15.6}}, "structure": {"cell": {"a": 5.966, "b": 7.512, "c": 14.754, "alpha": 90.32, "beta": 79.39, "gamma": 88.13}, "sites": [["C", "2i", 0.0007, 0.4158, 0.3408], ["C", "2i", 0.053, 0.4289, 0.7974], ["C", "2i", 0.0843, 0.4706, 0.2506], ["C", "2i", 0.152, 0.3108, 0.3875], ["C", "2i", 0.2031, 0.0725, 0.5862], ["C", "2i", 0.2227, 0.5347, 0.617], ["C", "2i", 0.2395, 0.0955, 0.1007], ["C", "2i", 0.2746, 0.3781, 0.7561], ["C", "2i", 0.2896, 0.9803, 0.2536], ["C", "2i", 0.3236, 0.1951, 0.0249], ["C", "2i", 0.3514, 0.4313, 0.6663], ["C", "2i", 0.3329, 0.7522, 0.9204], ["C", "2i", 0.3747, 0.0714, 0.1682], ["C", "2i", 0.4095, 0.8544, 0.8433], ["C", "2i", 0.466, 0.7266, 0.9876], ["H", "2i", -0.0119, 0.3872, 0.8671], ["H", "2i", 0.1264, 0.8273, 0.3969], ["H", "2i", 0.0745, 0.0358, 0.1076], ["H", "2i", 0.168, 0.6923, 0.9284], ["H", "2i", 0.258, 0.4327, 0.2185], ["H", "2i", 0.2904, 0.5733, 0.547], ["H", "2i", 0.3264, 0.2863, 0.3501], ["H", "2i", 0.3058, 0.8744, 0.7906], ["H", "2i", 0.3831, 0.2973, 0.792], ["H", "2i", 0.4043, 0.1132, 0.4602], ["H", "2i", 0.4138, 0.9362, 0.2954], ["H", "2i", 0.4092, 0.6498, 0.049], ["O", "2i", 0.3491, 0.979, 0.6147], ["N", "2i", 0.0109, 0.8921, 0.3649], ["N", "2i", 0.0736, 0.9704, 0.2823], ["N", "2i", 0.0878, 0.2473, 0.4684], ["N", "2i", 0.2497, 0.1493, 0.5015], ["F", "2i", 0.1955, 0.2172, 0.9586], ["F", "2i", 0.4355, 0.6242, 0.3761]], "relaxed_in": "r²SCAN+rVV10", "starting_structure": "a measured one from the Crystallography Open Database"}, "ground_state": {"method": "r²SCAN+rVV10", "program": "our DFT code", "energy_above_hull_meV_per_atom": 326, "magnetic_order": "none"}, "notes_on_the_results": {"notes": ["The remaining notes are on the crystal's structure and ground state.", "Its volume ends 8% smaller than in the measured structure from which it began. The calculation leaves out thermal and zero-point expansion."]}, "run_times": {"this_property": ["Our DFT code, r²SCAN+rVV10 single point with Bader charges (68 atoms, 60 k-points): 30 s on 16 vCPUs (AMD EPYC)."]}}